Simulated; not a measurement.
{"formula": "EuB2C2", "space_group": "I4/mcm", "property": "band gap", "method": {"name": "HSE06, without phonons or spin–orbit coupling", "program": "dft", "known_error": "In our tests on three rock-salt chalcogenides of divalent europium, HSE06's gap was 1 to 1.5 eV narrower than the measured one, and we have no test on its other compounds."}, "notes": ["Whether the gap is direct is judged in the zone of the magnetic cell, which is twice as large as the crystal's primitive cell and folds its bands.", "HSE06 with spin–orbit coupling isn't set up here for magnets.", "The remaining notes are on the crystal's structure and ground state.", "r²SCAN puts Eu's filled 4f levels too high, which narrows the gap of a compound of divalent Eu or closes it, and its volume can be 5% too small. It also binds trivalent Eu too weakly, by about 0.6 eV for each Eu atom beyond its usual error, in our test against measurement.", "r²SCAN can choose the wrong magnetic order in a metal."], "structure": {"cell": {"a": 5.375, "c": 7.706}, "sites": [["Eu", "4a", 0, 0, 0.25], ["B", "8h", 0.1385, 0.6385, 0], ["C", "8h", 0.3399, 0.8399, 0]], "relaxed_in": "r²SCAN", "starting_structure": "a calculated one from the Open Quantum Materials Database"}, "values": {"band_gap_eV": 0.22, "gap_type": "indirect", "least_direct_gap_eV": 0.42, "band_gap_with_spin_orbit_eV": null}, "ground_state": {"method": "r²SCAN", "program": "dft", "energy_above_hull_meV_per_atom": 0, "band_gap_eV": 0.0, "magnetic_order": "antiferromagnetic"}, "run_times": {"this_property": ["HSE06 single point with band energies, 4 runs (20 atoms, 64 k-points, spin-polarised): from 22 s (bands at 1 k-point) to 80 s (bands at 6 k-points) on 16 vCPUs, summing to 3.8 min.", "PBEsol+U single point, 2 runs (20 atoms, 18 k-points, spin-polarised): 10 to 12 s each on 4 vCPUs (Intel Xeon).", "PBEsol+U search for the lowest filling of the orbitals (20 atoms, 18 k-points, spin-polarised, light settings): 31 s on 4 vCPUs (Intel Xeon).", "Together these used 64 vCPU-minutes."]}}